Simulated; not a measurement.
{"formula": "SrCoGe3", "space_group": "Cmmm", "property": "plasma frequency and Fermi velocity", "method": {"name": "r²SCAN", "program": "The DFT code and BoltzTraP2 26.3.1", "known_error": "In our tests on 28 metals, its plasma frequencies missed the measured ones by 13% in the median and were mostly too high, most of all in the magnets Fe and FeSn, at 1.7 and 2.6 times the measured."}, "notes": ["BoltzTraP2 interpolated the bands from 705 irreducible k-points. The sums over the Fermi surface are at 300 K, without spin–orbit coupling. The plasma frequency is Drude's, unscreened. All electrons are taken to have one mean free path λ, which isn't calculated. Correlations that make electrons heavier are left out.", "These are the figures of the magnetic order that is given, and can change much with that order.", "The remaining notes are on the crystal's structure and ground state.", "r²SCAN puts the magnetic metals Cr, Fe and Co too low in energy beside many of their compounds, so one that has been made can seem unstable, most of all where that element is among its competing phases.", "r²SCAN can give a metal moments that are too large, or that the real one lacks, and can choose the wrong order."], "caution": "The crystal's structure or ground state is in some doubt; see the notes after the results.", "structure": {"cell": {"a": 4.188, "b": 21.793, "c": 4.338}, "sites": [["Sr", "4i", 0, 0.169, 0], ["Co", "4j", 0, 0.395, 0.5], ["Ge", "4i", 0, 0.4433, 0], ["Ge", "4j", 0, 0.0572, 0.5], ["Ge", "4j", 0, 0.2863, 0.5]], "relaxed_in": "r²SCAN", "starting_structure": "a calculated one from the Alexandria database"}, "values": {"plasma_frequency_eV": 2.72, "rms_fermi_velocity_1e5_m_per_s": 3.52, "resistivity_times_mean_free_path_1e-16_ohm_m2": 26.0, "lowest_plasma_frequency_eV": 1.82, "highest_plasma_frequency_eV": 3.64, "resistivity_times_mean_free_path_along_best_axis_1e-16_ohm_m2": 14.5, "resistivity_times_mean_free_path_along_worst_axis_1e-16_ohm_m2": 56.8}, "ground_state": {"method": "r²SCAN", "program": "dft", "energy_above_hull_meV_per_atom": 89, "magnetic_order": "antiferromagnetic"}, "notes_on_the_results": {"notes": ["The plasma frequency is 3.64 eV along a, 2.37 along b and 1.82 along c, with a root mean square of 2.72. On their own k-mesh, these sums have 0.45 states per eV and atom at the Fermi level.", "The resistivity times λ is 14.5 × 10⁻¹⁶ Ω m² along a, 34.7 along b and 56.8 along c, with a harmonic mean of 26.0.", "The remaining notes are on the crystal's structure and ground state.", "Another structure of this formula, one built by analogy with a form of SrIrGe₃, in space group I4mm, lies 52 meV per atom below the crystal."]}, "run_times": {"this_property": ["r²SCAN single point with band energies, 8 runs (20 atoms, 240 k-points, spin-polarised): from 88 s (bands at 51 k-points) to 5.1 min (bands at 320 k-points) on 16 vCPUs, summing to 28 min.", "BoltzTraP2, band interpolation and Boltzmann transport, 4 runs (20 atoms, 26 bands): from 4 s (51 irreducible k-points) to 8 s (705 irreducible k-points) on 4 vCPUs (AMD EPYC), summing to 22 s.", "Together these used 7.4 vCPU-hours."]}}